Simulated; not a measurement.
{"material": "Sr(001) on HfC(110) (rock salt structure)", "family": "metal films on conducting carbides and nitrides", "design": {"metal": "Sr(001)", "substrate": "HfC(110)"}, "interface": "Sr(001) on HfC(110) (rock salt structure)", "metal_structure": "fcc", "model": "A clean film on a clean face, at 0 K. It is strained to a common cell with at least six of its atoms to a layer, and never to a smaller one or a multiple of that, even where the two lattices match, so it usually meets the face at many different sites. The work of adhesion is the work to part them, or twice the metal's surface energy if that is less. The contact angle follows from it by the Young–Dupré equation.", "method": "r²SCAN+rVV10 with PAW at 450 eV, in the DFT code. The learned potential PET-MAD searched for the face's reconstruction and the film's placing, and DFT relaxed the lowest that it found, with the ceramic's lower half held and the film's outer layers rigid. There is no dipole correction. The ceramic's surface energy is that of the lowest reconstruction that PET-MAD found in short searches of the face's smallest cell and of larger ones, by r²SCAN+rVV10, with its own PAW datasets and a smooth cutoff centred on 390 eV. It was relaxed on the slab's top, and the underside's share was taken off, so that the value is for a slab with it on both faces. A longer search might lower it. Each material's crystal, the ceramic's surface energy, the metal's and an insulator's band edges were calculated once beforehand, and aren't among this design's timed runs. The crystals and edges are from the DFT code, and a surface energy whose method isn't given above is from the DFT code.", "check_against_measurements": {"summary": "The work of adhesion was compared with published wetting, mostly read at second hand (Samsonov 1980, Xiao 1996, Nicholas 1998, Frage 2002, and others). Nearly all is of liquid drops, whose works were divided by 0.78, the median ratio of the liquids' measured tensions to the calculated surface energies. Only six pairs on these crystals were scored, too few for a verdict. Changes between Ag, Cu, Co and Ni on TiN were 0.89 J/m² off, against 1.68 for predicting none. The one change of substrate was 2.7 J/m² off, against a single doubtful angle for Co on ZrN, so the least change is supported only for a change of metal. On TiN and TiC, Ag, Cu, Co and Sn came out 0.5 to 1.2 J/m² too high. Pairs that reacted in the laboratory or were disputed were left out, though some are allowed here, such as Co on TiC. The angle was not scored, and the height is unchecked. Those six are all on the rock salt structure. Two that were found later, Cu on Mo₂C and Ag on Ti₂SnC, were missed by 0.1 and 0.2 J/m². The second was calculated to wet fully, so its value is just twice silver's surface energy. The other structures are unchecked, as are films of Sb, Bi and compounds.", "properties": {"work of adhesion": {"bar": "missed, with an error in a change of 1.30 J/m² where at most 0.45 was allowed, on 4 independent changes where 8 were needed", "least_change_taken_as_resolved": "1.5 J/m²"}}}, "caution": "Some of these results are doubtful; see the notes after them.", "work_of_adhesion_J_per_m2": null, "work_to_part_J_per_m2": null, "work_to_part_before_sides_relax_J_per_m2": null, "work_to_part_by_PET_MAD_J_per_m2": null, "given_back_as_sides_relax_J_per_m2": null, "contact_angle_degrees": null, "metal_surface_energy_J_per_m2": 0.42, "ceramic_surface_energy_mean_of_both_faces_J_per_m2": 3.9, "first_layer_above_highest_ceramic_atom_angstrom": 2.04, "first_layer_to_nearest_ceramic_atom": {"Sr–C": {"least_angstrom": 2.49, "mean_angstrom": 2.56, "film_atoms": 8, "film_atoms_near_the_least": 8, "near_means_within_angstrom": 0.35}, "Sr–Hf": {"least_angstrom": 3.42, "mean_angstrom": 3.53, "film_atoms": 8, "film_atoms_near_the_least": 8, "near_means_within_angstrom": 0.35}}, "in_the_top_angstrom_of_a_cell_of_the_bare_face": "1 C and 1 Hf, for the reconstruction under the film", "area_angstrom2": 136.4, "film_principal_strains": [-0.0084, -0.0651], "angle_as_laid_between_film_shortest_in_plane_bond_and_face_shortest_repeat_degrees": 8.0, "k_mesh": [5, 1, 1], "structure_relaxed_by_PET_MAD": {"cell_angstrom": [[3.274, 4.63, 0.0], [-19.644, 13.891, 0.0], [0.0, 0.0, 29.508]], "elements": ["C", "C", "C", "C", "C", "C", "C", "C", "C", "Hf", "Hf", "Hf", "Hf", "Hf", "Hf", "Hf", "Hf", "Hf", "C", "C", "C", "C", "C", "C", "C", "C", "C", "Hf", "Hf", "Hf", "Hf", "Hf", "Hf", "Hf", "Hf", "Hf", "C", "C", "C", "C", "C", "C", "C", "C", "C", "Hf", "Hf", "Hf", "Hf", "Hf", "Hf", "Hf", "Hf", "Hf", "C", "C", "C", "C", "C", "C", "C", "C", "C", "Hf", "Hf", "Hf", "Hf", "Hf", "Hf", "Hf", "Hf", "Hf", "C", "C", "C", "C", "C", "C", "C", "C", "C", "Hf", "Hf", "Hf", "Hf", "Hf", "Hf", "Hf", "Hf", "Hf", "Sr", "Sr", "Sr", "Sr", "Sr", "Sr", "Sr", "Sr", "Sr", "Sr", "Sr", "Sr", "Sr", "Sr", "Sr", "Sr", "Sr", "Sr", "Sr", "Sr", "Sr", "Sr", "Sr", "Sr", "Sr", "Sr", "Sr", "Sr", "Sr", "Sr", "Sr", "Sr"], "positions_angstrom": [[-16.37, 16.205, 5.5], [-13.096, 11.575, 5.5], [-13.096, 16.205, 5.5], [-9.822, 11.575, 5.5], [-6.548, 6.945, 5.5], [-6.548, 11.575, 5.5], [-3.274, 6.945, 5.5], [0.0, 2.315, 5.5], [0.0, 6.945, 5.5], [-16.371, 13.892, 5.58], [-13.097, 9.261, 5.58], [-13.097, 13.892, 5.58], [-9.822, 9.261, 5.58], [-6.548, 4.631, 5.58], [-6.548, 9.261, 5.58], [-3.274, 4.631, 5.58], [-0.0, 0.001, 5.58], [-0.0, 4.631, 5.58], [-14.734, 13.891, 7.022], [-11.46, 9.261, 7.022], [-11.46, 13.891, 7.022], [-8.186, 9.261, 7.022], [-4.912, 4.631, 7.022], [-4.912, 9.261, 7.022], [-1.638, 4.631, 7.022], [-18.008, 13.891, 7.022], [1.637, 4.631, 7.022], [-14.733, 16.206, 7.056], [-11.459, 11.576, 7.056], [-14.733, 11.576, 7.056], [-8.185, 11.576, 7.056], [-4.911, 6.946, 7.056], [-8.185, 6.946, 7.056], [-1.637, 6.946, 7.056], [1.637, 2.316, 7.056], [-1.637, 2.316, 7.056], [-16.37, 16.206, 8.716], [-13.096, 11.576, 8.716], [-16.37, 11.576, 8.716], [-9.822, 11.576, 8.716], [-6.548, 6.945, 8.716], [-9.822, 6.945, 8.716], [-3.274, 6.945, 8.716], [0.0, 2.315, 8.716], [-3.274, 2.315, 8.716], [-16.37, 13.891, 8.716], [-13.096, 9.26, 8.716], [-13.096, 13.891, 8.716], [-9.822, 9.26, 8.716], [-6.548, 4.63, 8.716], [-6.548, 9.26, 8.716], [-3.274, 4.63, 8.716], [0.0, 0.0, 8.716], [0.0, 4.63, 8.716], [-14.733, 13.895, 10.383], [-11.444, 9.255, 10.399], [-11.451, 13.89, 10.388], [-8.173, 9.257, 10.395], [-4.917, 4.624, 10.374], [-4.908, 9.253, 10.374], [-1.654, 4.623, 10.392], [-18.015, 13.896, 10.386], [1.622, 4.633, 10.396], [-14.738, 16.214, 10.378], [-11.449, 11.573, 10.392], [-14.73, 11.58, 10.38], [-8.173, 11.57, 10.406], [-4.912, 6.939, 10.382], [-8.186, 6.941, 10.382], [-1.641, 6.937, 10.382], [1.625, 2.324, 10.391], [-1.654, 2.316, 10.404], [-16.383, 16.214, 12.02], [-13.091, 11.583, 12.022], [-13.1, 16.216, 12.012], [-9.801, 11.573, 12.04], [-6.533, 6.928, 11.938], [-6.502, 11.557, 12.044], [-3.291, 6.941, 11.937], [-0.025, 2.319, 12.036], [-0.052, 6.945, 12.042], [-16.377, 13.906, 11.838], [-13.086, 9.261, 11.851], [-13.095, 13.9, 11.839], [-9.801, 9.244, 11.869], [-6.551, 4.618, 11.81], [-6.529, 9.224, 11.843], [-3.299, 4.645, 11.841], [-0.013, 0.013, 11.849], [-0.029, 4.638, 11.864], [-18.028, 16.244, 14.093], [-14.743, 16.256, 14.03], [-21.693, 20.788, 14.113], [-18.13, 20.835, 14.11], [-27.717, 25.407, 14.106], [-24.162, 25.394, 14.1], [-31.119, 30.153, 14.029], [-27.817, 30.144, 14.059], [-15.82, 18.872, 17.681], [-14.991, 14.786, 17.791], [-20.773, 22.763, 17.701], [-19.929, 18.505, 17.662], [-25.715, 26.157, 17.922], [-24.91, 22.197, 17.558], [-30.57, 29.31, 17.896], [-29.771, 25.417, 17.987], [-17.495, 16.743, 20.975], [-13.402, 17.322, 20.975], [-22.406, 20.216, 20.975], [-18.313, 20.794, 20.975], [-27.317, 23.688, 20.975], [-23.224, 24.267, 20.975], [-32.228, 27.161, 20.975], [-28.136, 27.74, 20.975], [-15.858, 19.058, 24.008], [-15.039, 15.007, 24.008], [-20.769, 22.531, 24.008], [-19.95, 18.479, 24.008], [-25.68, 26.003, 24.008], [-24.862, 21.952, 24.008], [-30.591, 29.476, 24.008], [-29.773, 25.425, 24.008]]}, "structure_relaxed_by_DFT": {"cell_angstrom": [[3.274, 4.63, 0.0], [-19.644, 13.891, 0.0], [0.0, 0.0, 29.508]], "elements": ["C", "C", "C", "C", "C", "C", "C", "C", "C", "Hf", "Hf", "Hf", "Hf", "Hf", "Hf", "Hf", "Hf", "Hf", "C", "C", "C", "C", "C", "C", "C", "C", "C", "Hf", "Hf", "Hf", "Hf", "Hf", "Hf", "Hf", "Hf", "Hf", "C", "C", "C", "C", "C", "C", "C", "C", "C", "Hf", "Hf", "Hf", "Hf", "Hf", "Hf", "Hf", "Hf", "Hf", "C", "C", "C", "C", "C", "C", "C", "C", "C", "Hf", "Hf", "Hf", "Hf", "Hf", "Hf", "Hf", "Hf", "Hf", "C", "C", "C", "C", "C", "C", "C", "C", "C", "Hf", "Hf", "Hf", "Hf", "Hf", "Hf", "Hf", "Hf", "Hf", "Sr", "Sr", "Sr", "Sr", "Sr", "Sr", "Sr", "Sr", "Sr", "Sr", "Sr", "Sr", "Sr", "Sr", "Sr", "Sr", "Sr", "Sr", "Sr", "Sr", "Sr", "Sr", "Sr", "Sr", "Sr", "Sr", "Sr", "Sr", "Sr", "Sr", "Sr", "Sr"], "positions_angstrom": [[-16.37, 16.205, 5.5], [-13.096, 11.575, 5.5], [-13.096, 16.205, 5.5], [-9.822, 11.575, 5.5], [-6.548, 6.945, 5.5], [-6.548, 11.575, 5.5], [-3.274, 6.945, 5.5], [0.0, 2.315, 5.5], [0.0, 6.945, 5.5], [-16.371, 13.892, 5.58], [-13.097, 9.261, 5.58], [-13.097, 13.892, 5.58], [-9.822, 9.261, 5.58], [-6.548, 4.631, 5.58], [-6.548, 9.261, 5.58], [-3.274, 4.631, 5.58], [-0.0, 0.001, 5.58], [-0.0, 4.631, 5.58], [-14.734, 13.891, 7.022], [-11.46, 9.261, 7.022], [-11.46, 13.891, 7.022], [-8.186, 9.261, 7.022], [-4.912, 4.631, 7.022], [-4.912, 9.261, 7.022], [-1.638, 4.631, 7.022], [-18.008, 13.891, 7.022], [1.637, 4.631, 7.022], [-14.733, 16.206, 7.056], [-11.459, 11.576, 7.056], [-14.733, 11.576, 7.056], [-8.185, 11.576, 7.056], [-4.911, 6.946, 7.056], [-8.185, 6.946, 7.056], [-1.637, 6.946, 7.056], [1.637, 2.316, 7.056], [-1.637, 2.316, 7.056], [-16.37, 16.206, 8.716], [-13.096, 11.576, 8.716], [-16.37, 11.576, 8.716], [-9.822, 11.576, 8.716], [-6.548, 6.945, 8.716], [-9.822, 6.945, 8.716], [-3.274, 6.945, 8.716], [0.0, 2.315, 8.716], [-3.274, 2.315, 8.716], [-16.37, 13.891, 8.716], [-13.096, 9.26, 8.716], [-13.096, 13.891, 8.716], [-9.822, 9.26, 8.716], [-6.548, 4.63, 8.716], [-6.548, 9.26, 8.716], [-3.274, 4.63, 8.716], [0.0, 0.0, 8.716], [0.0, 4.63, 8.716], [-14.733, 13.897, 10.386], [-11.442, 9.259, 10.4], [-11.45, 13.893, 10.391], [-8.168, 9.262, 10.392], [-4.915, 4.628, 10.373], [-4.905, 9.257, 10.374], [-1.655, 4.627, 10.39], [-18.015, 13.899, 10.389], [1.619, 4.636, 10.398], [-14.738, 16.216, 10.366], [-11.445, 11.574, 10.374], [-14.729, 11.581, 10.364], [-8.166, 11.572, 10.379], [-4.91, 6.942, 10.342], [-8.172, 6.942, 10.364], [-1.648, 6.943, 10.364], [1.623, 2.326, 10.372], [-1.655, 2.319, 10.378], [-16.382, 16.217, 12.033], [-13.085, 11.582, 12.037], [-13.098, 16.217, 12.028], [-9.792, 11.574, 12.052], [-6.53, 6.929, 11.938], [-6.487, 11.562, 12.053], [-3.291, 6.953, 11.941], [-0.031, 2.322, 12.043], [-0.061, 6.955, 12.048], [-16.375, 13.91, 11.848], [-13.08, 9.261, 11.856], [-13.093, 13.901, 11.848], [-9.784, 9.25, 11.868], [-6.545, 4.622, 11.822], [-6.512, 9.238, 11.853], [-3.308, 4.639, 11.852], [-0.017, 0.017, 11.856], [-0.04, 4.639, 11.871], [-18.048, 16.244, 14.089], [-14.742, 16.271, 14.044], [-21.761, 20.767, 14.144], [-18.165, 20.82, 14.118], [-27.678, 25.442, 14.095], [-24.079, 25.426, 14.126], [-31.113, 30.144, 14.031], [-27.802, 30.128, 14.067], [-15.82, 18.849, 17.595], [-14.988, 14.709, 17.695], [-20.746, 22.743, 17.651], [-19.913, 18.49, 17.579], [-25.715, 26.167, 17.86], [-24.893, 22.204, 17.456], [-30.53, 29.243, 17.828], [-29.75, 25.39, 17.934], [-17.487, 16.733, 20.912], [-13.394, 17.312, 20.912], [-22.398, 20.206, 20.912], [-18.305, 20.784, 20.912], [-27.309, 23.678, 20.912], [-23.216, 24.257, 20.912], [-32.22, 27.151, 20.912], [-28.128, 27.73, 20.912], [-15.85, 19.048, 23.945], [-15.031, 14.997, 23.945], [-20.761, 22.521, 23.945], [-19.942, 18.469, 23.945], [-25.672, 25.994, 23.945], [-24.853, 21.942, 23.945], [-30.583, 29.466, 23.945], [-29.764, 25.415, 23.945]]}, "notes_on_the_results": {"warnings": ["The first layer's atoms have moved sideways against one another by 1.5 Å in rms, so that layer has turned or rearranged under the rest of the film, and the results are for that structure.", "The film wasn't laid on the reconstruction whose surface energy is given, but on a costlier one. On the lower one its height, its structure and any barrier could differ a good deal."], "why_null": "Values of work_of_adhesion_J_per_m2, work_to_part_J_per_m2, work_to_part_before_sides_relax_J_per_m2, work_to_part_by_PET_MAD_J_per_m2, given_back_as_sides_relax_J_per_m2 and contact_angle_degrees that aren't known to be sound are left out."}, "run_times": ["search of a film's placings with PET-MAD (122 atoms): 144 s on 16 vCPUs (AMD EPYC).", "r²SCAN+rVV10 relaxation of a slab, 6 runs (32 to 122 atoms): 47 to 460 s each on 16 vCPUs (AMD EPYC, Intel Xeon)."]}